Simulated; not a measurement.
{"formula": "Ba2Ir3PtSb4", "space_group": "P-4m2", "property": "electric field gradients and quadrupole couplings", "method": {"name": "r²SCAN", "program": "dft", "known_error": "These runs use's own PAW data, which differ from the ground state's."}, "notes": ["The gradients are for atoms at rest. Vzz is the tensor's principal value of largest size. A coupling is the size of eQVzz/h, for the isotope's tabulated quadrupole moment Q (Stone, IAEA, INDC(NDS)-0833, 2021). A site's number counts its element's sites in the structure's order.", "Spin–orbit coupling is left out, which can move the gradients at and beside Ir, Pt and Sb. In our tests it moved some heavy elements' by next to nothing, and Bi's in Bi₂Se₃ by over half.", "We haven't compared a gradient at Pt with measurement, so the known error doesn't cover it."], "caution": "Some of these results are doubtful; see the notes after them.", "structure": {"cell": {"a": 4.746, "c": 10.415}, "sites": [["Ba", "2g", 0, 0.5, 0.2502], ["Ir", "1a", 0, 0, 0], ["Ir", "2g", 0, 0.5, 0.6168], ["Pt", "1b", 0.5, 0.5, 0], ["Sb", "1c", 0.5, 0.5, 0.5], ["Sb", "1d", 0, 0, 0.5], ["Sb", "2g", 0, 0.5, 0.8741]], "relaxed_in": "r²SCAN", "starting_structure": "a calculated one from the Alexandria database"}, "values": {"sites": {"Ba": {"Vzz_1e21_V_per_m2": 1.24, "asymmetry": 0.7, "isotope": "137Ba", "quadrupole_coupling_size_MHz": 7.09, "highest_NQR_line_MHz": 3.83}, "Ir1": {"Vzz_1e21_V_per_m2": 4.0, "asymmetry": 0.0, "Vzz_axis": "along c", "isotope": "191Ir", "quadrupole_coupling_size_MHz": 78.9, "highest_NQR_line_MHz": 39.5}, "Ir2": {"Vzz_1e21_V_per_m2": -4.14, "asymmetry": 0.3, "Vzz_axis": "along c (towards a neighbouring Sb)", "isotope": "191Ir", "quadrupole_coupling_size_MHz": 81.7, "highest_NQR_line_MHz": 41.5}, "Pt": {"Vzz_1e21_V_per_m2": 8.18, "asymmetry": 0.0}, "Sb1": {"Vzz_1e21_V_per_m2": -15.2, "asymmetry": 0.0, "isotope": "121Sb", "quadrupole_coupling_size_MHz": 200, "highest_NQR_line_MHz": 60.0}, "Sb2": {"Vzz_1e21_V_per_m2": -15.3, "asymmetry": 0.0, "isotope": "121Sb", "quadrupole_coupling_size_MHz": 201, "highest_NQR_line_MHz": 60.3}, "Sb3": {"Vzz_1e21_V_per_m2": 4.51, "asymmetry": 0.24, "isotope": "121Sb", "quadrupole_coupling_size_MHz": 59.2, "highest_NQR_line_MHz": 17.6}}}, "ground_state": {"method": "r²SCAN", "program": "dft", "energy_above_hull_meV_per_atom": 58, "magnetic_order": "none"}, "notes_on_the_results": {"notes": ["At Ir1, a coarser mesh of k-points changes the gradient by 7%.", "By Löwdin's projections in the DFT code, Ir1's d orbitals hold 8.27 electrons, and dxy + dx²−y² − (dxz + dyz)/2 − dz² is −0.11, with z along the axis of Vzz; Ir2's d orbitals hold 8.23 electrons, and dxy + dx²−y² − (dxz + dyz)/2 − dz² is −0.16, with z along the axis of Vzz. These counts move charge from anions to cations, so they compare only between sites with like neighbours, and to about 0.03 electron. A positive imbalance makes Vzz more positive, but uneven p orbitals, which aren't counted, often outweigh it.", "The gradient at Pt is what is left of large parts that cancel.", "The gradient at Ir1 and Ir2 is less sure than the known error says.", "At Ba, Pt, Sb1, Sb2 and Sb3, a coarser mesh of k-points may change the gradient by up to a quarter, or by 0.04 × 10²¹ V/m² where it is small."]}, "run_times": {"this_property": ["r²SCAN single point with electric field gradients (10 atoms, 1,690 k-points): 3.9 min on 4 vCPUs (Intel Xeon).", "r²SCAN single point with electric field gradients on a coarser k-mesh as a check (10 atoms, 768 k-points): 2.4 min on 4 vCPUs (Intel Xeon).", "r²SCAN single point (10 atoms, 384 k-points): 85 s on 4 vCPUs (Intel Xeon).", "Together these used 30 vCPU-minutes."]}}